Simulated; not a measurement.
{"formula": "LaNiAs", "space_group": "P-6m2", "property": "band gap", "method": {"name": "HSE06, without phonons or spin–orbit coupling", "program": "dft", "known_error": "In our tests HSE06 closed several narrow gaps, of up to 0.3 eV, and an optical one of 0.75 eV. A zero can also be false where the real crystal has a lower symmetry."}, "caution": "The crystal's structure or ground state is in some doubt; see the notes after the results.", "values": {"band_gap_eV": 0.0}, "structure": {"cell": {"a": 4.154, "c": 12.379}, "sites": [["La", "1a", 0, 0, 0], ["La", "2g", 0, 0, 0.3334], ["Ni", "1d", "1/3", "2/3", 0.5], ["Ni", "2i", "2/3", "1/3", 0.1668], ["As", "1f", "2/3", "1/3", 0.5], ["As", "2h", "1/3", "2/3", 0.167]], "relaxed_in": "r²SCAN", "starting_structure": "a calculated one from the Alexandria database"}, "ground_state": {"method": "r²SCAN", "program": "dft", "energy_above_hull_meV_per_atom": 52, "band_gap_eV": 0.0, "magnetic_order": "none"}, "notes_on_the_results": {"notes": ["The remaining notes are on the crystal's structure and ground state.", "Another structure of this formula, one built by analogy with a form of LaPdAs, in space group P6_3/mmc, lies 5 meV per atom below the crystal."]}, "run_times": {"this_property": ["HSE06 single point with band energies (9 atoms, 147 k-points, bands at 3 k-points): 60 s on 16 vCPUs (AMD EPYC)."]}}